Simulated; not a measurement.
{"material": "monolayer WSSe (S side down) on TaS₂", "family": "contacts to monolayer semiconductors", "design": {"channel": "S-down-WSSe", "contact": "TaS2", "face": null}, "system": "monolayer WSSe (S side down) on TaS₂", "channel": "WSSe (S side down)", "contact": "TaS₂", "contact_structure": "2H", "contact_face": "(0001)", "method": "One unstrained sheet on a slab of the contact, relaxed in r²SCAN+rVV10 by our DFT code, with 0.1 eV of Gaussian smearing, from a structure that the learned potential PET-MAD had chosen and relaxed. The free sheet's HSE06 band edges, with spin–orbit shifts from r²SCAN in VASP, are placed by the electrostatic potential at the sheet's innermost atoms. The values are the cells' weighted mean.", "check_against_measurements": {"summary": "Against published spectra of 18 monolayers on clean conductors (such as those of Bruix et al.), hole barriers were 0.20 eV off (root mean square, and 0.64 at worst), and the change from one channel to another 0.13 eV off, while three monolayer transistors' electron barriers (Xing et al. and Liu et al.) were 0.16 to 0.63 eV under the calculated ones. The change from one contact to another is much less sure: in those spectra it was 0.23 eV off, no better than predicting no change (0.20), and in devices, mostly of thicker flakes that were calculated as one sheet, it was 0.34 eV off against 0.42, a gain that rests on one laboratory's series, with only 5 of 14 large calculated changes measured at half their size or more. One more measured contact gave no result, as its relaxation didn't settle. A later comparison, with one spectrum each of MoSSe, WSSe, PtTe₂, phosphorene, arsenene and PbI₂ (such as that of Sakano et al.), was worse: their hole barriers were 0.38 eV off (0.73 for phosphorene), and a change of channel 0.41 eV, against 0.73 for predicting none. Beyond those, only the dichalcogenides of Mo and W, PtSe₂, InSe and GaSe were compared. The other properties, the metallic compounds and most of the other contacts weren't.", "properties": {"electron barrier": {"bar": "missed, with an error of 0.23 eV in a change of contact in spectra, against 0.20 for predicting no change, though it met the bar in devices and, over all the spectra, for a change of channel", "least_change_taken_as_resolved": "0.45 eV"}, "hole barrier": {"bar": "missed, with an error of 0.23 eV in a change of contact in spectra, against 0.20 for predicting no change, though it met the bar in devices and, over all the spectra, for a change of channel", "least_change_taken_as_resolved": "0.45 eV"}}, "failed": {"a barrier's change between two contacts, against spectra": "an error in a change of 0.23 eV, against a bar of 0.40 and 0.20 for predicting no change, though it beat that against devices"}}, "limits": "This is an ideal, clean and static contact to an undoped sheet, unlike a metal that is evaporated straight onto one. The free sheet's edges are moved rigidly, which leaves out the contact's screening of the gap and the mixing of their states. Barriers read from transistors can be far lower. Only pure Fe, Co and Ni have spin, and no charge density wave is looked for, though a contact's free top layer can relax into one. The sheet can shift one thin slab's work function by up to about 0.3 eV.", "notes": ["its edges are moved with the potential at its middle, so once carriers enter a band that lies on one side, the barriers can be off by about 0.3 eV"], "definitions": "The electron barrier is the sheet's conduction edge less the Fermi level, and the hole barrier the Fermi level less its valence edge. The spacing is between the two facing planes of atoms. The work of separation parts the two without letting either relax.", "free_sheet": {"structure": "Janus 2H", "lattice_A": [3.233, 3.233], "ionisation_energy_eV": 5.964, "electron_affinity_eV": 4.034}, "values": {"electron_barrier_eV": 1.79, "hole_barrier_eV": 0.14, "work_function_of_slab_underside_eV": 6.134, "vacuum_level_change_on_adding_sheet_eV": -1.015, "rigid_work_of_separation_J_per_m2": 0.323, "spacing_between_outer_planes_A": 3.218}, "cells": [{"contact_thickness": "2 layers", "contact_strains": [-0.0271, -0.0271], "area_A2": 9.05, "weight": 0.317, "values": {"electron_barrier_eV": 1.782, "hole_barrier_eV": 0.148, "work_function_of_slab_underside_eV": 6.082, "vacuum_level_change_on_adding_sheet_eV": -0.97, "rigid_work_of_separation_J_per_m2": 0.384, "spacing_between_outer_planes_A": 3.047}, "largest_force_eV_per_A": 0.03, "structure_from_learned_potential": {"cell_A": [[3.233, 0.0, 0.0], [-1.616, 2.8, 0.0], [0.0, 0.0, 29.908]], "symbols": ["W", "S", "Se", "S", "Ta", "S", "S", "Ta", "S"], "positions_A": [[0.148, 1.917, 21.211], [0.15, 3.783, 19.682], [0.149, 3.784, 22.908], [0.127, 0.066, 16.544], [1.741, 0.997, 14.958], [0.123, 0.064, 13.374], [0.0, 1.867, 10.17], [1.616, 0.933, 8.589], [0.0, 1.867, 7.0]]}, "structure_after_dft": {"cell_A": [[3.233, 0.0, 0.0], [-1.616, 2.8, 0.0], [0.0, 0.0, 29.908]], "symbols": ["W", "S", "Se", "S", "Ta", "S", "S", "Ta", "S"], "positions_A": [[0.14, 1.923, 21.043], [0.139, 3.79, 19.516], [0.14, 3.79, 22.742], [0.085, 0.037, 16.47], [1.701, 0.97, 14.888], [0.083, 0.036, 13.309], [0.0, 1.867, 10.411], [1.616, 0.933, 8.835], [0.0, 1.867, 7.25]]}}, {"contact_thickness": "2 layers", "contact_strains": [0.0126, 0.0126], "area_A2": 117.67, "weight": 0.683, "values": {"electron_barrier_eV": 1.794, "hole_barrier_eV": 0.136, "work_function_of_slab_underside_eV": 6.158, "vacuum_level_change_on_adding_sheet_eV": -1.035, "rigid_work_of_separation_J_per_m2": 0.295, "spacing_between_outer_planes_A": 3.297}, "largest_force_eV_per_A": 0.028, "structure_from_learned_potential": {"cell_A": [[-3.233, 11.199, 0.0], [-8.082, -8.4, 0.0], [0.0, 0.0, 29.834]], "symbols": ["W", "S", "Se", "W", "S", "Se", "W", "S", "Se", "W", "S", "Se", "W", "S", "Se", "W", "S", "Se", "W", "S", "Se", "W", "S", "Se", "W", "S", "Se", "W", "S", "Se", "W", "S", "Se", "W", "S", "Se", "W", "S", "Se", "S", "S", "S", "S", "S", "S", "S", "S", "S", "S", "S", "S", "Ta", "Ta", "Ta", "Ta", "Ta", "Ta", "Ta", "Ta", "Ta", "Ta", "Ta", "Ta", "S", "S", "S", "S", "S", "S", "S", "S", "S", "S", "S", "S", "S", "S", "S", "S", "S", "S", "S", "S", "S", "S", "S", "S", "Ta", "Ta", "Ta", "Ta", "Ta", "Ta", "Ta", "Ta", "Ta", "Ta", "Ta", "Ta", "S", "S", "S", "S", "S", "S", "S", "S", "S", "S", "S", "S"], "positions_A": [[-11.538, -1.909, 21.137], [-11.526, -0.044, 19.606], [-11.537, -0.04, 22.829], [-13.153, 0.89, 21.125], [-13.154, 2.755, 19.594], [-13.156, 2.754, 22.823], [-14.774, 3.687, 21.124], [-14.778, 5.559, 19.603], [-14.776, 5.552, 22.828], [-9.916, 0.888, 21.131], [-9.916, 2.751, 19.597], [-9.92, 2.755, 22.826], [-11.539, 3.684, 21.127], [-11.545, 5.549, 19.603], [-11.539, 5.549, 22.828], [-13.159, 6.484, 21.135], [-13.155, 8.351, 19.618], [-13.154, 8.353, 22.834], [-8.305, 3.688, 21.126], [-8.306, 5.553, 19.596], [-8.305, 5.554, 22.825], [-9.924, 6.482, 21.129], [-9.922, 8.343, 19.602], [-9.917, 8.35, 22.828], [-11.535, 9.283, 21.136], [-11.53, 11.145, 19.605], [-11.532, 11.154, 22.829], [-5.076, 3.692, 21.131], [-5.07, 5.563, 19.606], [-5.076, 5.558, 22.83], [-6.691, 6.491, 21.128], [-6.683, 8.355, 19.595], [-6.688, 8.357, 22.823], [-8.305, 9.285, 21.124], [-8.304, 11.15, 19.594], [-8.303, 11.152, 22.823], [-9.919, 12.087, 21.127], [-9.92, 13.956, 19.597], [-9.922, 13.954, 22.826], [-0.139, 0.033, 16.286], [-1.748, 5.64, 16.253], [-2.546, 2.366, 16.272], [-3.368, -0.898, 16.28], [-4.177, -4.162, 16.284], [-4.187, 7.959, 16.269], [-4.975, 4.692, 16.272], [-5.785, 1.435, 16.283], [-6.602, -1.816, 16.272], [-7.403, -5.085, 16.279], [-8.215, 3.768, 16.293], [-9.036, 0.504, 16.274], [-2.019, 0.499, 14.734], [-3.641, 6.099, 14.723], [-4.441, 2.83, 14.732], [-5.252, -0.428, 14.731], [-6.059, -3.693, 14.736], [-6.067, 8.434, 14.732], [-6.871, 5.167, 14.744], [-7.678, 1.904, 14.744], [-8.486, -1.358, 14.724], [-1.207, 3.767, 14.726], [-10.102, 4.236, 14.748], [-2.834, 9.37, 14.735], [-0.132, 0.038, 13.199], [-1.751, 5.633, 13.182], [-2.559, 2.364, 13.19], [-3.368, -0.899, 13.192], [-4.178, -4.17, 13.197], [-4.18, 7.969, 13.189], [-4.992, 4.696, 13.192], [-5.798, 1.437, 13.196], [-6.599, -1.832, 13.189], [-7.404, -5.103, 13.196], [-8.22, 3.768, 13.206], [-9.027, 0.509, 13.193], [-1.347, -1.4, 10.085], [-2.964, 4.2, 10.085], [-3.772, 0.933, 10.085], [-4.58, -2.333, 10.085], [-5.388, -5.6, 10.085], [-5.388, 6.533, 10.085], [-6.197, 3.266, 10.085], [-7.005, 0.0, 10.085], [-7.813, -3.266, 10.085], [-8.621, -6.533, 10.085], [-9.43, 2.333, 10.085], [-10.238, -0.933, 10.085], [-1.886, 0.467, 8.55], [-3.502, 6.066, 8.55], [-4.311, 2.8, 8.55], [-5.119, -0.467, 8.55], [-5.927, -3.733, 8.55], [-5.927, 8.4, 8.55], [-6.735, 5.133, 8.55], [-7.544, 1.867, 8.55], [-8.352, -1.4, 8.55], [-1.078, 3.733, 8.55], [-9.968, 4.2, 8.55], [-2.694, 9.333, 8.55], [-1.347, -1.4, 7.0], [-2.964, 4.2, 7.0], [-3.772, 0.933, 7.0], [-4.58, -2.333, 7.0], [-5.388, -5.6, 7.0], [-5.388, 6.533, 7.0], [-6.197, 3.266, 7.0], [-7.005, 0.0, 7.0], [-7.813, -3.266, 7.0], [-8.621, -6.533, 7.0], [-9.43, 2.333, 7.0], [-10.238, -0.933, 7.0]]}, "structure_after_dft": {"cell_A": [[-3.233, 11.199, 0.0], [-8.082, -8.4, 0.0], [0.0, 0.0, 29.834]], "symbols": ["W", "S", "Se", "W", "S", "Se", "W", "S", "Se", "W", "S", "Se", "W", "S", "Se", "W", "S", "Se", "W", "S", "Se", "W", "S", "Se", "W", "S", "Se", "W", "S", "Se", "W", "S", "Se", "W", "S", "Se", "W", "S", "Se", "S", "S", "S", "S", "S", "S", "S", "S", "S", "S", "S", "S", "Ta", "Ta", "Ta", "Ta", "Ta", "Ta", "Ta", "Ta", "Ta", "Ta", "Ta", "Ta", "S", "S", "S", "S", "S", "S", "S", "S", "S", "S", "S", "S", "S", "S", "S", "S", "S", "S", "S", "S", "S", "S", "S", "S", "Ta", "Ta", "Ta", "Ta", "Ta", "Ta", "Ta", "Ta", "Ta", "Ta", "Ta", "Ta", "S", "S", "S", "S", "S", "S", "S", "S", "S", "S", "S", "S"], "positions_A": [[-11.535, -1.907, 21.08], [-11.523, -0.041, 19.552], [-11.534, -0.037, 22.772], [-13.15, 0.892, 21.066], [-13.149, 2.756, 19.531], [-13.153, 2.757, 22.761], [-14.769, 3.688, 21.061], [-14.776, 5.563, 19.541], [-14.774, 5.552, 22.766], [-9.91, 0.89, 21.074], [-9.911, 2.752, 19.537], [-9.915, 2.758, 22.766], [-11.534, 3.685, 21.065], [-11.544, 5.552, 19.541], [-11.537, 5.549, 22.768], [-13.156, 6.486, 21.074], [-13.156, 8.355, 19.559], [-13.153, 8.352, 22.778], [-8.3, 3.689, 21.065], [-8.305, 5.555, 19.534], [-8.302, 5.554, 22.765], [-9.922, 6.482, 21.069], [-9.925, 8.344, 19.544], [-9.914, 8.349, 22.769], [-11.534, 9.283, 21.078], [-11.528, 11.146, 19.55], [-11.527, 11.155, 22.772], [-5.073, 3.694, 21.069], [-5.069, 5.567, 19.547], [-5.075, 5.559, 22.771], [-6.689, 6.493, 21.067], [-6.683, 8.358, 19.534], [-6.685, 8.359, 22.763], [-8.302, 9.286, 21.063], [-8.302, 11.151, 19.531], [-8.299, 11.153, 22.761], [-9.914, 12.088, 21.067], [-9.917, 13.957, 19.534], [-9.919, 13.955, 22.765], [-0.008, -0.02, 16.265], [-1.612, 5.604, 16.177], [-2.431, 2.336, 16.259], [-3.237, -0.936, 16.205], [-4.059, -4.198, 16.267], [-4.04, 7.935, 16.248], [-4.835, 4.632, 16.255], [-5.645, 1.413, 16.266], [-6.461, -1.867, 16.256], [-7.254, -5.107, 16.262], [-8.088, 3.732, 16.215], [-8.927, 0.476, 16.25], [-1.846, 0.514, 14.701], [-3.575, 6.08, 14.693], [-4.305, 2.789, 14.7], [-5.181, -0.444, 14.699], [-5.925, -3.722, 14.707], [-5.916, 8.335, 14.7], [-6.685, 5.183, 14.714], [-7.521, 1.8, 14.711], [-8.301, -1.345, 14.693], [-1.059, 3.663, 14.698], [-10.043, 4.214, 14.717], [-2.707, 9.333, 14.699], [0.004, -0.013, 13.153], [-1.615, 5.6, 13.196], [-2.438, 2.337, 13.144], [-3.234, -0.936, 13.205], [-4.062, -4.203, 13.155], [-4.035, 7.943, 13.143], [-4.849, 4.638, 13.15], [-5.651, 1.416, 13.149], [-6.458, -1.88, 13.146], [-7.252, -5.118, 13.157], [-8.087, 3.735, 13.223], [-8.916, 0.48, 13.15], [-1.347, -1.4, 10.181], [-2.964, 4.2, 10.181], [-3.772, 0.933, 10.181], [-4.58, -2.333, 10.181], [-5.388, -5.6, 10.181], [-5.388, 6.533, 10.181], [-6.197, 3.266, 10.181], [-7.005, 0.0, 10.181], [-7.813, -3.266, 10.181], [-8.621, -6.533, 10.181], [-9.43, 2.333, 10.181], [-10.238, -0.933, 10.181], [-1.886, 0.467, 8.646], [-3.502, 6.066, 8.646], [-4.311, 2.8, 8.646], [-5.119, -0.467, 8.646], [-5.927, -3.733, 8.646], [-5.927, 8.4, 8.646], [-6.735, 5.133, 8.646], [-7.544, 1.867, 8.646], [-8.352, -1.4, 8.646], [-1.078, 3.733, 8.646], [-9.968, 4.2, 8.646], [-2.694, 9.333, 8.646], [-1.347, -1.4, 7.102], [-2.964, 4.2, 7.102], [-3.772, 0.933, 7.102], [-4.58, -2.333, 7.102], [-5.388, -5.6, 7.102], [-5.388, 6.533, 7.102], [-6.197, 3.266, 7.102], [-7.005, 0.0, 7.102], [-7.813, -3.266, 7.102], [-8.621, -6.533, 7.102], [-9.43, 2.333, 7.102], [-10.238, -0.933, 7.102]]}}], "notes_on_the_results": {"notes": ["in the second cell, the contact's top layer has distorted, by up to 0.08 Å, as in a charge density wave that fits this cell or by the sheet's pull, while the slab's bottom was held flat, so the barriers and the step in the vacuum level include any change that this makes in the contact", "the sheet is polar, so its ionisation energy and affinity are those of the side that faces the contact; on the free sheet's far side the vacuum level differs from that side's by −0.71 eV, in r²SCAN"]}, "run_times": ["starting structure from the learned potential PET-MAD, 2 runs (9 to 111 atoms): 26 to 50 s each on 16 vCPUs (AMD EPYC).", "r²SCAN+rVV10 relaxation in our DFT code (9 atoms): 42 s on 16 vCPUs (Intel Xeon).", "r²SCAN+rVV10 single point in our DFT code (9 atoms): 14 s on 16 vCPUs (AMD EPYC).", "r²SCAN+rVV10 single points on the whole and its two parts in our DFT code (9 atoms): 18 s on 16 vCPUs (AMD EPYC).", "r²SCAN+rVV10 relaxation in our DFT code (111 atoms): 2,911 s on 60 vCPUs (Intel Xeon).", "r²SCAN+rVV10 single point in our DFT code (111 atoms): 260 s on 60 vCPUs (Intel Xeon).", "r²SCAN+rVV10 single points on the whole and its two parts in our DFT code (111 atoms): 176 s on 60 vCPUs (Intel Xeon)."]}